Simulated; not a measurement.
{"formula": "Sc2MgPd4In", "space_group": "P4/mmm", "property": "optical response and colour of a metal", "method": {"name": "r²SCAN", "program": "dft", "known_error": "In our tests on 21 metals, its reflectance near 633 nm missed the measured one by 4 percentage points in the median, but by 19 to 28 in copper, TiN and AuAl₂, and in an earlier test by 38 in VN."}, "notes": ["The spectrum is that of independent particles, without local fields or spin–orbit coupling. The free electrons' damping isn't calculated, but taken as 0.1 eV. The transitions between bands are smeared by 0.1 eV, and their lifetimes, which would smooth peaks and dips, are left out.", "A reflectance is a flat surface's at normal incidence, and the colour is that of its mirror reflection in daylight. They and ε are means over polarisations. The film is free-standing and has that mean ε, and the sunlight is AM1.5G. The sphere is far smaller than the wavelength, and a value for a range is a mean over photon energy. The dip is the lowest clear local minimum from 390 to 750 nm, and its place is only rough.", "The lowest plasmon is taken as the first energy at which ε₁ rises through zero with an ε₂ under 2, or under 5 if that zero is sharp. The strongest peak of energy loss can lie far higher. Over 8 eV ε₁ often grazes zero, so the plasmon can be many eV wide, and another zero could have counted. Its energy hasn't been tested against measurement."], "values": {"unscreened_plasma_energy_of_free_electrons_eV": 5.65, "least_unscreened_plasma_energy_over_polarisations_eV": 5.52, "polarisation_of_plasmon_and_onset": "none, as they are those of the mean ε", "lowest_plasmon_eV": 11.56, "interband_onset_eV": null, "reflectance_percent": {"450 nm": 35, "550 nm": 42, "633 nm": 43, "650 nm": 47}, "permittivity_at_633_nm": {"ε1": -1.9, "ε2": 6.7}, "dip_in_reflectance": {"wavelength_nm": 400, "reflectance_percent": 34}, "interband_ε2": {"0.5 eV": 62, "0.75 eV": 35, "1 eV": 23, "1.25 eV": 11, "1.5 eV": 5.7, "2 eV": 6.9, "3 eV": 8.3, "5 eV": 10}, "plasmonic_quality_−ε1/ε2_at_633_nm": 0.28, "colour_CIELAB": {"L*": 70, "a*": 1, "b*": 7, "C*": 7}, "sunlight_absorbed_by_an_opaque_piece_percent": 36, "daylight_through_a_10_nm_film_percent": 47, "width_of_hyperbolic_range_eV": 0.0, "absorption_of_a_small_sphere_in_water_um2_per_um3": {"400 to 700 nm": 27, "700 to 1350 nm": 5.7}, "mean_interband_ε2_from_800_to_2500_nm": 24}, "structure": {"cell": {"a": 4.601, "c": 6.478}, "sites": [["Sc", "1a", 0, 0, 0], ["Sc", "1d", 0.5, 0.5, 0.5], ["Mg", "1b", 0, 0, 0.5], ["Pd", "4i", 0, 0.5, 0.2549], ["In", "1c", 0.5, 0.5, 0]], "relaxed_in": "r²SCAN", "starting_structure": "a calculated one from the Open Quantum Materials Database"}, "ground_state": {"method": "r²SCAN", "program": "dft", "energy_above_hull_meV_per_atom": 4, "magnetic_order": "none"}, "notes_on_the_results": {"notes": ["The free electrons' plasma energy is 5.65 eV (5.7 across c and 5.5 along c). The mean ε₁ first rises through zero at 2.40 eV, but with an ε₂ of 7.7 that is too damped to count as a plasmon. The lowest zero that is sharp, or has little loss, is the plasmon at 11.56 eV.", "Up to 8 eV, the mean ε₂ of the transitions between bands has local peaks of 11 at 3.6 eV and 10 at 5.0 eV. It is already over 1 at 0.3 eV, the lowest energy that is looked at, so no onset is given. A clear window, in which it stays under 1 just above the plasmon, is looked for only where the plasmon lies under 5 eV.", "At 633 nm, depending on the polarisation, it reflects 41% across c and 46% along c, a contrast of 5 points.", "Between 0.5 and 5 eV, a small sphere of it in water absorbs with its most prominent peak at 1.84 eV, where its cross-section for each volume is 36 μm² per μm³ and ε is −4.0 + 5.2i for the polarisation that absorbs most. By 5 eV that cross-section has risen further, to 49. The sphere's plasmon needs ε₁ near −3.5 and a small ε₂.", "From 3.72 eV to 3.93 eV, ε₁ is negative for one polarisation and positive for another. But to count as hyperbolic it has to be larger in size than ε₂ in both, and no such range is 0.05 eV wide. Within that stretch it comes nearest at 3.77 eV, where ε is 0.78 + 11i across c and −0.90 + 11i along c."]}, "run_times": {"this_property": ["r²SCAN single point with independent-particle optics (8 atoms, 490 k-points, 245-point k-mesh for the optics, 132 bands, k·p interpolation between the k-points): 80 s on 4 vCPUs (AMD EPYC)."]}}